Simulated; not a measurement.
{"formula": "ZnInGaO4", "space_group": "Cmcm", "property": "core-level shift in X-ray photoemission", "of": {"line": "In 3d", "reference": "indium, in space group 139"}, "method": {"name": "r²SCAN without spin–orbit coupling, with a core electron taken out of one atom in a supercell of 56 atoms, and the valence electrons relaxed (ΔSCF). Our own script subtracts the reference crystal's result", "program": "VASP 6.6.1, with our DFT code and pydefect 0.10.1 for a charged supercell's images", "known_error": "In our tests on 16 lines of oxides with a gap, 11 shifts were 0.4 to 1.5 eV above the measured ones, by 1.1 on average, and the others, which were Ti's and those of the narrow-gap Bi₂O₂Se, were up to 0.8 below them."}, "notes": ["The hole leaves the supercell charged. The screening part includes a correction of +0.57 eV for its periodic images, with the electrons' permittivity of 4.0 to 4.2 that our DFT code gives in r²SCAN.", "Counted from the valence band's top, as the known error's measurements of such crystals are too, a shift tells as much of that top as of the atom's charge. Counted from the Fermi level, as most spectra are, the line would lie higher by up to that top's real distance from the conduction band. The top is r²SCAN's, whose error differs between kinds of state, so a small shift between two crystals with unlike tops may be the functional's.", "A positive shift is a higher binding energy than the reference's. The initial-state part is from the level's depth in the ground state, and the screening part is positive where the hole is screened less well than in the reference. Satellites, vibrations and surfaces are left out.", "The level's depth is from the crystal's own cell, and the screening part from two runs of the supercell with the same settings, with the hole and without. There the hole's atom is a species of its own, and the others may have softer PAW files.", "The reference was calculated at its measured structure.", "The remaining notes are on the crystal's structure and ground state.", "The gap of an oxide of Zn, Cd, In or tetravalent Sn in r²SCAN is often half the real one."], "caution": "The crystal's structure or ground state is in some doubt; see the notes after the results.", "values": {"binding_energy_from_the_valence_band_top_eV": 442.98, "binding_energy_shift_eV": -0.92, "initial_state_part_eV": -2.69, "screening_part_eV": 1.77, "counted_from": "the valence band's top", "reference_counted_from": "the Fermi level"}, "structure": {"cell": {"a": 5.797, "b": 8.96, "c": 6.419}, "sites": [["Zn", "4c", 0, 0.3383, 0.25], ["In", "4a", 0, 0, 0], ["Ga", "4c", 0, 0.6536, 0.25], ["O", "8f", 0, 0.2367, 0.5119], ["O", "8g", 0.2389, 0.5086, 0.25]], "relaxed_in": "r²SCAN", "starting_structure": "a calculated one from the Alexandria database"}, "ground_state": {"method": "r²SCAN", "program": "our DFT code", "energy_above_hull_meV_per_atom": 62, "magnetic_order": "none"}, "notes_on_the_results": {"notes": ["The remaining notes are on the crystal's structure and ground state.", "Another structure of this formula, one from the Materials Project in space group R3m, lies 40 meV per atom below the crystal."]}, "run_times": {"this_property": ["Our DFT code, r²SCAN DFPT permittivity and Born charges with their ground state (14 atoms, 128 k-points, further k-points of its own for the field's response): 38 s on 16 vCPUs (AMD EPYC).", "pydefect, image-charge correction: 2 s on 4 vCPUs (AMD EPYC).", "Its runs, timed or not, include those on its reference."]}}